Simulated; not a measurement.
{"formula": "CsAuI2Cl", "space_group": "I4/mmm", "property": "orbital make-up of the electronic states", "method": {"name": "r²SCAN+rVV10, with Löwdin's projections of the states", "program": "our DFT code", "known_error": "In our tests on 61 crystals, our DFT code and VASP agreed within 0.05 eV on a centre and 1 point on a share nine times in ten, but another choice of orbitals often changes a share by 10 to 60% of itself, and typically moves a centre by 0.1 eV, or by 0.3 for an early metal's d and 0.7 for a metal's p."}, "notes": ["Our DFT code projects the states on free atoms' orbitals, made orthogonal by Löwdin's method, and our own script averages over energy, so counts and shares are approximate.", "A shell's centre is the mean energy of the middle 80% of its filled states, over all its element's atoms, and its marks are the means around their 10% and 90% points. Its count includes its share of the bonds, so a formally empty shell has one too.", "Energies are from the valence-band top, and states are counted down to −12 eV, or −17 for Cs 5p, I 5p and Cl 3p. A shell may have gaps between its marks, so its centre is a mean and needn't be a level. Weight in a distant band can pull a mark far out, and the centre too.", "The shares of the highest filled and the lowest empty state are means over any states that are degenerate with them. Those within 0.3 eV can differ, since a flatter band nearby can outweigh that state.", "The rest of the states lies in shells that aren't named, such as most elements' outer s, or in no orbital, as between the atoms. Most metals' empty p shells aren't projected on, so their neighbours' counts and shares take in part of that weight.", "The empty d shell of Cs isn't projected on, so the other atoms' shares take in part of that weight.", "These states are calculated without spin–orbit coupling, which would split Au 5d, Cs 5p and I 5p."], "caution": "The crystal's structure or ground state is in some doubt; see the notes after the results.", "structure": {"cell": {"a": 8.15, "c": 11.101}, "sites": [["Cs", "4d", 0, 0.5, 0.25], ["Au", "2a", 0, 0, 0], ["Au", "2b", 0, 0, 0.5], ["I", "8h", 0.2323, 0.2323, 0], ["Cl", "4e", 0, 0, 0.291]], "relaxed_in": "r²SCAN+rVV10", "starting_structure": "a calculated one, made by putting other elements into a structure from the Materials Project or the Crystallography Open Database and relaxing it with the learned potential PET-OMat"}, "values": {"filled_shells": {"Cs 5p": {"electrons_per_atom": 6.0, "centre_eV": -7.7, "lower_mark_eV": -7.8, "upper_mark_eV": -7.7}, "Au 5d": {"electrons_per_atom": 9.4, "centre_eV": -3.61, "lower_mark_eV": -5.2, "upper_mark_eV": -1.4}, "I 5p": {"electrons_per_atom": 5.3, "centre_eV": -1.94, "lower_mark_eV": -4.7, "upper_mark_eV": -0.8}, "Cl 3p": {"electrons_per_atom": 5.5, "centre_eV": -2.59, "lower_mark_eV": -5.0, "upper_mark_eV": -1.1}}, "shares_within_0.3_eV_of_the_valence_band_top_percent": {"I 5p": 44, "Au 5d": 26, "Cl 3p": 14, "the rest": 15}, "shares_within_0.3_eV_of_the_conduction_band_bottom_percent": {"I 5p": 64, "Au 5d": 24, "Cl 3p": 6, "the rest": 6}, "shares_of_the_highest_filled_state_percent": {"I 5p": 37, "Au 5d": 29, "Cl 3p": 17, "the rest": 17}, "shares_of_the_lowest_empty_state_percent": {"I 5p": 69, "Au 5d": 22, "Cl 3p": 4, "the rest": 5}}, "ground_state": {"method": "r²SCAN+rVV10", "program": "our DFT code", "energy_above_hull_meV_per_atom": 5, "magnetic_order": "none"}, "notes_on_the_results": {"notes": ["The highest energy at which Cs 5p holds most of the states is −7.65 eV, and the next band begins 1.60 eV above that.", "The remaining notes are on the crystal's structure and ground state.", "In our tests on compounds of Rh, Ir, Pd, Pt or Au with oxygen or a halogen, so narrow a gap in r²SCAN+rVV10 was typically 45 to 65% narrower than HSE06's, which may itself be too wide."]}, "run_times": {"this_property": ["Our DFT code, r²SCAN+rVV10 single point with density of states (10 atoms, 5×5×5 k-mesh, 10×10×10 k-mesh for the density of states): 14 s on 16 vCPUs (AMD EPYC)."]}}